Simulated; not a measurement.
{"formula": "Mn2CrF6", "space_group": "P4_2/mnm", "property": "Bader charges", "method": {"name": "r²SCAN+U (U = 1.7 eV on Mn and 1 eV on Cr), with Bader's analysis of the density", "program": "our DFT code", "known_error": "In our tests on over 100 crystals, our DFT code's and VASP's mean charges of an element differed by 0.01 e in the median, and by about 0.3 e at most, in perchlorates, where our DFT code's match a calculation with all the electrons."}, "notes": ["A Bader charge is not an oxidation state: in a salt it's usually smaller, and in an alloy it also counts how the atoms share the space.", "Our own script averages the atoms' charges, and gives any maximum of the density on a bond between two like atoms of a non-metal or metalloid to those atoms.", "The remaining notes are on the crystal's structure and ground state.", "In our tests on five chlorides and bromides, the gap in r²SCAN with a U was up to 1.5 eV too narrow. We have tested no fluoride, whose gap may be several eV too narrow.", "r²SCAN+U can choose the wrong magnetic order, or give one to a crystal that really has none."], "caution": "The crystal's structure or ground state is in some doubt; see the notes after the results.", "structure": {"cell": {"a": 4.79, "c": 10.18}, "sites": [["Mn", "4e", 0, 0, 0.3334], ["Cr", "2a", 0, 0, 0], ["F", "4f", 0.2955, 0.2955, 0], ["F", "8j", 0.305, 0.305, 0.3309]], "relaxed_in": "r²SCAN+U (U = 1.7 eV on Mn and 1 eV on Cr)", "starting_structure": "a calculated one from the Alexandria database"}, "values": {"mean_charges_e": {"Mn": 1.66, "Cr": 1.63, "F": -0.82}, "mean_basin_volumes_Å3": {"Mn": 10.2, "Cr": 10.6, "F": 14.3}}, "ground_state": {"method": "r²SCAN+U", "program": "our DFT code", "energy_above_hull_meV_per_atom": 25, "magnetic_order": "antiferromagnetic"}, "notes_on_the_results": {"notes": ["The remaining notes are on the crystal's structure and ground state.", "The lowest calculated mixture of competing phases rests on the fitted energy of Cr, with which that metal's compounds are usually off by 0.1 eV for each of its atoms, and seldom by over 0.3. Alloys and other metal-rich compounds of Cr are left out in r²SCAN+U, and one of them might lower the mixture."]}, "run_times": {"this_property": ["Our DFT code, r²SCAN+U single point with Bader charges (18 atoms, 192 k-points, spin-polarised): 37 s on 16 vCPUs (AMD EPYC)."]}}